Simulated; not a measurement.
{"formula": "PtTe2S6", "space_group": "C2/m", "property": "lattice thermal conductivity", "of": {"temperature_K": 600}, "method": {"name": "the phonons' Boltzmann equation by relaxation times, with three-phonon and isotope scattering, and wave-like tunnelling between branches, on forces from r²SCAN+rVV10", "program": "The DFT code and phono3py 4.13, with our own scripts for the force constants", "known_error": "In our tests near 300 K, some in PBEsol, crystals that were too anharmonic for this method or had imaginary modes came out at 0.3 to 4 times the measured value."}, "notes": ["The crystal is taken as perfectly ordered, and any mixing of its elements on one kind of site, as in a solid solution, would usually lower the conductivity, and greatly if their masses differ widely.", "An element's sites are numbered in the order in which the structure lists them.", "Wavevectors q are in the reciprocal axes of the conventional cell.", "The values leave out spin–orbit coupling.", "The remaining notes are on the crystal's structure and ground state.", "Without spin–orbit coupling, a narrow gap in r²SCAN+rVV10 of a compound of Sb, Te, Hg or Tl can be too wide as well as too narrow."], "caution": "Some of these results are doubtful; see the notes after them.", "values": {"conductivity_W_per_m_K": null}, "structure": {"cell": {"a": 11.668, "b": 3.614, "c": 11.026, "beta": 112.3}, "sites": [["Pt", "2a", 0, 0, 0], ["Te", "4i", 0.3637, 0, 0.6812], ["S", "4i", 0.0383, 0, 0.8042], ["S", "4i", 0.3032, 0, 0.365], ["S", "4i", 0.3586, 0, 0.9107]], "relaxed_in": "r²SCAN+rVV10", "starting_structure": "a calculated one from the Alexandria database"}, "ground_state": {"method": "r²SCAN+rVV10", "program": "dft", "energy_above_hull_meV_per_atom": 68, "magnetic_order": "none"}, "notes_on_the_results": {"notes": ["The conductivity isn't settled, since the fitted force constants give imaginary phonons, among them a long sound wave of 6i cm⁻¹ at q = (0, 1/19, 0) (in the Brillouin zone of C2/m), with 40% of its kinetic energy on Te, 31% on S (10% on S2 and 10% on S1) and 30% on Pt, which may be the fit's error or a real instability.", "With the imaginary modes simply left out, phono3py gives 2.8 W/(m K) at 600 K, as a mean over directions, with principal values from 0.47 to 6.9. That is by relaxation times and tunnelling, and without four-phonon scattering. It may be far off, and counts as no value. In our test in DFT, five real crystals with modes of up to 110i cm⁻¹ came out at 0.3 to 1.9 times their measured conductivities.", "In its harmonic spectrum, by frozen waves, a mode at Γ or on the zone's boundary is too soft, beside the calculation's noise, to be sure of its frequency or that it's real."]}, "run_times": {"this_property": ["Drawing of randomly displaced supercells: 2 s on 4 vCPUs (AMD EPYC).", "r²SCAN+rVV10 single point, 146 runs: from 4 s (27 atoms, 12 k-points) to 24 s (45 atoms, 10 k-points) on 16 vCPUs, summing to 22 min.", "r²SCAN+rVV10 single point, 16 runs (27 atoms): from 8 s (2×2×2 k-mesh) to 24 s (10 k-points) on 4 vCPUs, summing to 3.8 min.", "r²SCAN DFPT permittivity and Born charges with their ground state (9 atoms, 135 k-points, further k-points of its own for the field's response): 31 s on 16 vCPUs (Intel Xeon).", "phono3py, harmonic phonons, after a fit of force constants to given forces (9 atoms, 950 q-points): 68 s on 16 vCPUs (Intel Xeon).", "phono3py, phonon Boltzmann transport by relaxation times with three-phonon scattering, after a fit of force constants to given forces (9 atoms, 950 q-points): 3.4 min on 16 vCPUs (AMD EPYC).", "Together these used 7.4 vCPU-hours."]}}